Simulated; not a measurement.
{"formula": "Ce2PuN2Te2", "space_group": "C2/m", "property": "Bader charges", "method": {"name": "r²SCAN, with Bader's analysis of the density", "program": "our DFT code", "known_error": "In our tests on over 100 crystals, our DFT code's and VASP's mean charges of an element differed by 0.01 e in the median, and by about 0.3 e at most, in perchlorates, where our DFT code's match a calculation with all the electrons."}, "notes": ["A Bader charge is not an oxidation state: in a salt it's usually smaller, and in an alloy it also counts how the atoms share the space.", "Our own script averages the atoms' charges, and gives any maximum of the density on a bond between two like atoms of a non-metal or metalloid to those atoms.", "Electrons between the atoms, as in an electride, count as an atom's unless the density has a maximum there.", "The values leave out spin–orbit coupling.", "The remaining notes are on the crystal's structure and ground state.", "r²SCAN leaves the 4f electron of trivalent Ce at the Fermi level, which can make an insulator a metal. A partly filled 4f shell has several states in r²SCAN, and a calculation can end in one that is up to 0.1 eV per atom above the lowest.", "A partly filled 5f shell has several states in r²SCAN, and a calculation can end in one that is up to 0.1 eV per atom above the lowest, with another gap and another ranking of the magnetic orders. In our tests, r²SCAN's volumes for metals with moments on plutonium ran from 6% too small to 10% too large.", "The ground state's moments on plutonium are the spins alone, without the orbital moments that spin–orbit coupling brings. The real moments on plutonium, and their order, may be quite different, and in many such metals they vanish.", "DFT can miss strong correlation in the 5f bands of plutonium, so the real states at the Fermi level may be quite different.", "r²SCAN can give a metal moments that are too large, or that the real one lacks, and can choose the wrong order."], "values": {"mean_charges_e": {"Ce": 1.86, "Pu": 1.7, "N": -1.57, "Te": -1.15}, "mean_basin_volumes_Å3": {"Ce": 20.5, "Pu": 19.7, "N": 14.9, "Te": 39.4}}, "structure": {"cell": {"a": 12.574, "b": 4.079, "c": 7.816, "beta": 122.41}, "sites": [["Ce", "4i", 0.1965, 0, 0.7742], ["Pu", "2a", 0, 0, 0], ["N", "4i", 0.195, 0, 0.0723], ["Te", "4i", 0.4274, 0, 0.6553]], "relaxed_in": "r²SCAN", "starting_structure": "a calculated one from the Alexandria database"}, "ground_state": {"method": "r²SCAN", "program": "our DFT code", "energy_above_hull_meV_per_atom": 3, "magnetic_order": "ferromagnetic"}, "run_times": {"this_property": ["Our DFT code, r²SCAN single point with Bader charges (7 atoms, 576 k-points, spin-polarised): 2.9 min on 16 vCPUs (Intel Xeon)."]}}